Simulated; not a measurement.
{"formula": "MgZnSe2", "space_group": "Pna2_1", "property": "point defect", "of": {"defect": "Al on Mg's site"}, "method": {"name": "HSE06 supercell at one k-point, with the atoms held where r²SCAN+rVV10 left them after a search in PBEsol, and corrected for its size", "program": "VASP 6.6.1, with our DFT code for the band gap and the permittivities, and pydefect 0.10.1 for the correction"}, "notes": ["Charges from +1 to −1 were calculated, in a supercell of 48 atoms whose images lie 9.7 Å apart. There, at one mean-value k-point, away from Γ, VASP relaxed ten defect structures with PBEsol, and then, with r²SCAN+rVV10, the best at each charge that the defect held. A relaxation stops, often at its first step in the second functional, once it is predicted to gain under 4 meV more in the first or 8 meV in the second, and that gain is counted. One that runs out of steps may have up to 50 meV left. The size correction (after Kumagai and Oba) uses a static permittivity of 7.7 to 8.1 by axis.", "Only the nearest neighbours are listed, so longer bonds may be left out.", "The remaining notes are on the crystal's structure and ground state.", "The gap in r²SCAN+rVV10 is typically 20 to 30% too narrow, by our tests."], "caution": "Some of these results are doubtful; see the notes after them.", "structure": {"cell": {"a": 7.081, "b": 8.201, "c": 6.677}, "sites": [["Mg", "4a", 0.0867, 0.1235, 0], ["Zn", "4a", 0.0802, 0.6258, 0.0021], ["Se", "4a", 0.0743, 0.6182, 0.3691], ["Se", "4a", 0.0912, 0.1324, 0.3847]], "relaxed_in": "r²SCAN+rVV10", "starting_structure": "a calculated one from the Alexandria database"}, "values": {"host_band_gap_eV": 3.12, "stable_charges": [1, 0], "transition_levels": [{"charges": "+1/0", "above_valence_band_eV": 3.08, "below_conduction_band_eV": 0.04, "kind": "shallow donor"}]}, "ground_state": {"method": "r²SCAN+rVV10", "program": "our DFT code", "energy_above_hull_meV_per_atom": 24, "magnetic_order": "none"}, "notes_on_the_results": {"notes": ["VASP then ran HSE06 on three of the defect's structures and on the perfect cell, with the atoms held. Those are the states that were stable in r²SCAN or might become so, and the hybrid hasn't tested any other charge. The valence-band top is the perfect cell's highest level, moved by r²SCAN's step from its k-point to the true top, and the gap of 3.1 eV is HSE06's by our DFT code.", "As the Fermi level rises through the gap, the defect's charge goes from +1 to 0. (+1/0) is shallow: no deeper state of its electron was found, and a hydrogen-like model with a calculated band mass of 0.18 free-electron masses binds it by roughly 0.041 eV. No negative state was found to be stable in the gap (though the crossing (+1/−1) lies only 0.22 eV inside the conduction band).", "Counting from the valence-band top, the study from r²SCAN+rVV10's energies, in the same gap, has (+1/0) shallow, about 0.041 eV from the conduction-band bottom by a hydrogen-like model.", "At a charge of +1, it has 4 Se at 2.42 Å, where Mg had 4 Se at 2.56 Å.", "A shallow level's depth isn't the hybrid's own, since the model takes its mass and permittivity from the study in r²SCAN. HSE06 often makes so wide a gap too narrow, by a few tenths of an eV or, in the widest, by over 2 eV, so levels may lie further from one edge or both than is given, and one just inside the true gap may be missed."], "on_the_method": {"known_error": "Twenty donors' levels were 0.13 eV from measured ones on average, but the eight deeper than 0.1 eV were 0.3 off and the worst 1.2."}}, "run_times": {"this_property": ["Our DFT code, r²SCAN single point, 2 runs (16 atoms): 19 s (36 k-points) and 34 s (96 k-points) on 4 vCPUs (AMD EPYC).", "Our DFT code, r²SCAN single point with band energies (16 atoms, 36 k-points, bands at 72 k-points): 19 s on 16 vCPUs (AMD EPYC).", "Our DFT code, r²SCAN single point with band energies (16 atoms, 36 k-points, bands at 5 k-points): 22 s on 4 vCPUs (AMD EPYC).", "Our DFT code, HSE06 single point (16 atoms, 36 k-points): 2.2 min on 16 vCPUs (AMD EPYC).", "Our DFT code, r²SCAN single point with band energies (16 atoms, 54 k-points, bands at 4 k-points): 27 s on 4 vCPUs (AMD EPYC).", "Our DFT code, r²SCAN DFPT Γ-point phonons, permittivity and Born charges with their ground state (16 atoms, 48 k-points, further k-points of its own for the field's response): 2.1 min on 16 vCPUs (AMD EPYC).", "pydefect, finite-size charge corrections, 16 runs: 2 to 5 s each on 4 vCPUs, summing to 60 s.", "Its runs, timed or not, include those on the perfect crystal, and the semilocal search for the defect's structures."]}}